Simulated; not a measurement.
{"formula": "Ba2(H2PO3)2(C2O4)", "space_group": "C2/c", "property": "relaxed structure and formation energy", "method": {"name": "r²SCAN+rVV10", "program": "dft", "known_error": "On molecular and organic crystals with hydrogen in our tests, none with a Hubbard U, it put 14 formation energies 0.1 eV per atom below their measured enthalpies, and made volumes 5% too small, on average. Its competing phases and elements may have used any of our builds. Put on one zero, their energies agreed within 0.13 meV per atom in nine of ten, but about one magnetic run in fifty ended in another state."}, "notes": ["The hull is built from a list of measured and predicted phases of these elements, in the same method. Most of those were relaxed by a learned potential and then loosely by DFT, which in a few left the potential's cell as it was.", "The formation energy leaves out zero-point energy, which matters with so much hydrogen.", "A label such as H1 counts that element's sites, in the structure's order.", "The formation energy is relative to bcc Ba, H₂ molecules, graphite, black P (measured enthalpies usually start from red P or else from white P, which lies higher) and O₂ molecules.", "Our list of phases has no other structure of this formula, so none was compared.", "The gap in r²SCAN+rVV10 is typically 20 to 30% too narrow, by our tests."], "values": {"formation_energy_eV_per_atom": -1.973, "energy_above_hull_meV_per_atom": 148, "cohesive_energy_eV_per_atom": 5.21, "band_gap_eV": 4.1, "gap_is_direct": false, "least_direct_gap_eV": 4.16, "density_g_per_cm3": 3.57, "volume_Å3_per_atom": 12.2, "magnetic_order": "none", "dimensions_of_bonding": 3, "is_polar": false, "nearest_neighbours_Å": {"H–O": 1.01, "C–O": 1.25, "H–P": 1.4, "P–O": 1.51, "Ba–O": 2.69}, "neighbours": {"Ba": "9 O at 2.69 to 2.93 Å", "H1": "1 P at 1.40 Å", "H2": "1 O at 1.01 Å, facing 1 O at 1.61 Å (O–H···O 173°)", "C": "2 O at 1.25 and 1.27 Å (126° apart) and 1 C at 1.55 Å", "P": "1 H at 1.40 Å and 3 O (2 at 1.51 and 1 at 1.60 Å)", "O1": "1 H at 1.01 Å, 1 P at 1.60 Å and 1 Ba at 2.93 Å", "O2 and O3": "1 C at 1.25 to 1.27 Å and 2 Ba at 2.79 to 2.90 Å", "O4 and O5": "1 P at 1.51 Å and 2 Ba at 2.69 to 2.78 Å"}, "lowest_mixture_of_other_formulas": [{"formula": "BaHPO4", "space_group": "Pnma", "share_of_atoms": 0.7, "formation_energy_eV_per_atom": -2.654, "structure_is_from": "the Materials Project"}, {"formula": "H2O", "space_group": "R-3", "share_of_atoms": 0.15, "formation_energy_eV_per_atom": -1.067, "structure_is_from": "the Materials Project"}, {"formula": "CO2", "space_group": "Pa-3", "share_of_atoms": 0.075, "formation_energy_eV_per_atom": -1.384, "structure_is_from": "the Materials Project"}, {"formula": "C", "share_of_atoms": 0.075}], "energy_above_that_mixture_meV_per_atom": 148}, "measured": ["Measured at 120 K: a = 12.383 Å, b = 7.912 Å, c = 11.086 Å and β = 114.79° (Iveson et al., Crystals, 2011; COD 1508406). The relaxed volume is 1.0% smaller. In the measured cell, the relaxed fractional coordinates put every atom but H within 0.04 Å of its measured place, and every H within 0.26 Å. A measured place of H is often rough, above all where it was found with X-rays, which hardly see H and put it too near the atom that it is bonded to.", "Measured: volume 12.33 Å³/atom (120 K, diffraction)."], "structure": {"cell": {"a": 12.338, "b": 7.861, "c": 11.084, "beta": 114.8}, "sites": [["Ba", "8f", 0.21, 0.2086, 0.1832], ["H", "8f", 0.0103, 0.4808, 0.8785], ["H", "8f", 0.0658, 0.1764, 0.5099], ["C", "8f", 0.0109, 0.1406, 0.8241], ["P", "8f", 0.111, 0.4158, 0.4387], ["O", "8f", 0.0509, 0.2319, 0.4224], ["O", "8f", 0.0787, 0.107, 0.6519], ["O", "8f", 0.1123, 0.1818, 0.9072], ["O", "8f", 0.1747, 0.4619, 0.5835], ["O", "8f", 0.1811, 0.4237, 0.3556]], "relaxed_in": "r²SCAN+rVV10", "before_relaxation": {"source": "a measured one from the Crystallography Open Database", "space_group": "C2/c", "cell": {"a": 12.383, "b": 7.912, "c": 11.086, "beta": 114.79}, "sites": [["Ba", "8f", 0.2101, 0.209, 0.1836], ["H", "8f", 0.023, 0.49, 0.884], ["H", "8f", 0.068, 0.193, 0.491], ["C", "8f", 0.0105, 0.1395, 0.824], ["P", "8f", 0.1117, 0.4169, 0.4388], ["O", "8f", 0.0507, 0.2355, 0.4212], ["O", "8f", 0.0789, 0.1052, 0.6525], ["O", "8f", 0.1113, 0.1808, 0.9071], ["O", "8f", 0.1744, 0.4624, 0.5833], ["O", "8f", 0.1816, 0.4241, 0.3562]]}}, "notes_on_the_results": {"notes": ["DFT reaches this structure both by itself and after a learned potential has taken the relaxation's first steps. No distortion of lower symmetry was looked for, except any that an order of spins or orbitals brings, so the crystal may be unstable against one.", "Through its 9 O, Ba shares faces with 2 Ba, an edge with 1 Ba, and corners with 5 P. Through its 3 O, P shares corners with 5 Ba. That count leaves out C.", "The relaxed crystal is itself among the listed phases, and the Materials Project or the COD lists a sample in its space group.", "No moments survive from a start with parallel spins.", "The band gap is indirect, from Γ to the zone-boundary point k = (1, 0, 0). The least direct gap lies at a point near k = (1, 0.2, 0). Here k is in the reciprocal axes of the conventional cell."]}, "run_times": {"relaxation_and_ground_state": ["The learned potential PET-MAD, first guess at the structure, which DFT may not use (40 atoms): 16 s on 4 vCPUs (AMD EPYC).", "r²SCAN+rVV10 single point, 3 runs (40 atoms): from 12 s (18 k-points, spin-polarised) to 36 s (75 k-points) on 16 vCPUs (AMD EPYC), summing to 61 s.", "r²SCAN+rVV10 relaxation, 2 runs (40 atoms, 9 steps): 16 s (18 k-points) and 17 s (15 k-points) on 16 vCPUs (AMD EPYC).", "r²SCAN+rVV10 single point with band energies, 2 runs (40 atoms, 24 k-points): 18 s (bands at 40 k-points) and 21 s (bands at 52 k-points) on 16 vCPUs (AMD EPYC).", "Together these used 37 vCPU-minutes."]}}